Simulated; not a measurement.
{"formula": "Hf2Pd", "space_group": "I4/mmm", "property": "phonon-limited electrical resistivity", "method": {"name": "Harmonic phonons and their coupling to the electrons by linear response in PBEsol, with spin–orbit coupling, and then the Boltzmann equation, whose result our own script scales to the converged plasma energy", "program": "dft", "known_error": "In our tests on 16 heavy metals it gave 0.6 to 1.3 times the measured resistivities, and typically 0.85 times."}, "notes": ["The mesh of phonons stands for a supercell 13 Å wide. The electrons' smearing of 0.4 eV, with which the phonons were calculated, can hide a weak charge-density wave. For the sums over the Fermi surface, the phonons and their coupling were interpolated onto a much denser mesh.", "The resistivity that is given without an axis is the inverse of the conductivity's mean over directions, the mean free path is a mean too, and the plasma energy a root mean square.", "In our tests on 19 superconductors, which were without spin–orbit coupling, λ in PBEsol missed the value inferred from experiment by a factor of 1.4 on average.", "It's in PBEsol since we don't run r²SCAN's linear response with spin–orbit coupling."], "caution": "Some of these results are doubtful; see the notes after them.", "structure": {"cell": {"a": 3.268, "c": 10.824}, "sites": [["Hf", "4e", 0, 0, 0.3419], ["Pd", "2a", 0, 0, 0]], "relaxed_in": "r²SCAN", "starting_structure": "a measured one from the Crystallography Open Database"}, "values": {"resistivity_300K_microohm_cm": 16, "resistivity_by_axis_300K_microohm_cm": {"a": 16, "c": 18}, "resistivity_rise_300K_percent_per_K": 0.35, "resistivity_77K_microohm_cm": 3.2, "resistivity_of_8nm_wire_along_best_of_three_axes_300K_microohm_cm": 31, "current_weighted_mean_free_path_300K_nm": 8.5, "drude_lifetime_300K_fs": 14, "electronic_thermal_conductivity_by_wiedemann_franz_300K_W_per_m_K": 45, "plasma_energy_eV": 4.6, "plasma_energy_by_axis_eV": {"a": 4.7, "c": 4.5}, "root_mean_square_fermi_speed_1e6_m_per_s": 0.53, "states_of_both_spins_at_fermi_level_per_eV_per_atom": 0.56, "electron_phonon_coupling_lambda": 0.33, "transport_electron_phonon_coupling": 0.32, "phonon_energy_below_which_half_of_the_transport_coupling_lies_meV": 11, "phonon_energy_below_which_half_of_the_resistivity_at_77K_lies_meV": 11}, "ground_state": {"method": "r²SCAN", "program": "dft", "energy_above_hull_meV_per_atom": 0, "magnetic_order": "none"}, "notes_on_the_results": {"notes": ["The values aren't for the structure given, but for the one to which it relaxes again in PBEsol without spin–orbit coupling, where its volume is 2.4% smaller.", "In μΩ cm, the resistivity is 1207 times the transport coupling, λ_tr, over the square of the plasma energy in eV, times 0.98 for how fully 300 K excites the phonons, and times 0.95 for the rest: the current favours the states that scatter least, and the bands change within kT of the Fermi level. The rise with temperature and the value at 77 K are by Ziman's formula, which at 77 K lay 10 to 80% above the full Boltzmann equation in our tests.", "The wire is a square one along a, the best of three directions at right angles, whose walls scatter every electron diffusely. Wires in other directions may differ: in our two tests on cubic metals, they gave up to 7% more in NiAl, and about twice as much in ReO₃.", "The mean free path isn't scaled to the converged plasma energy, and its convergence with the mesh for the Fermi surface wasn't checked. With an eighth of the points on the mesh for the Fermi surface, the resistivity comes out within 1%, and the wire's differs by under 1%. The full mesh's density of states is within 3% of the converged one. The phonons' own mesh wasn't refined. At q = (0.5, 0, 0.5) in the reciprocal axes of the cell that is given, where a distortion would double the primitive cell, the phonons are merely interpolated, so an instability there could be missed."]}, "run_times": {"this_property": ["PBEsol single point (3 atoms, 147 k-points): 3 s on 4 vCPUs (Intel Xeon 6975P-C).", "PBEsol relaxation, 2 runs (3 atoms, 6 steps): 12 s (800 k-points) and 34 s (4,000 k-points) on 4 vCPUs.", "PBEsol+SOC DFPT electron–phonon coupling with its ground state, Boltzmann resistivity and Eliashberg equations (3 atoms, 864 k-points, 32-point q-mesh, 16,384-point fine k- and q-mesh): 99 min on 60 vCPUs (Intel Xeon).", "Together these used 99 vCPU-hours."]}}